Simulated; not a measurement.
{"formula": "NaErO2", "space_group": "C2/c", "property": "Bader charges", "method": {"name": "r²SCAN, with Bader's analysis of the density", "program": "our DFT code", "known_error": "In our tests on ten compounds of lanthanides with 4f in the core, our DFT code's charge on the lanthanide was 0.03 to 0.08 e higher than VASP's, and no other element's differed by more."}, "notes": ["A Bader charge is not an oxidation state: in a salt it's usually smaller, and in an alloy it also counts how the atoms share the space.", "Our own script averages the atoms' charges, and gives any maximum of the density on a bond between two like atoms of a non-metal or metalloid to those atoms.", "The remaining notes are on the crystal's structure and ground state.", "Er is calculated as trivalent, with its 4f electrons held in the core, so their moment and levels are left out. Its PAW file is pslibrary's, regenerated with an added f projector that was set by agreement with VASP.", "The gap in r²SCAN is usually too narrow, but the 4f levels that are left out, above all Pr's and Tb's, can really lie inside a wide gap, and make the real one narrower still."], "values": {"mean_charges_e": {"Na": 0.86, "Er": 2.12, "O": -1.49}, "mean_basin_volumes_Å3": {"Na": 8.1, "Er": 12.8, "O": 15.8}}, "structure": {"cell": {"a": 6.565, "b": 13.037, "c": 5.847, "beta": 122.92}, "sites": [["Na", "4e", 0, 0.0557, 0.25], ["Na", "4e", 0, 0.8198, 0.25], ["Er", "4e", 0, 0.3067, 0.25], ["Er", "4e", 0, 0.5672, 0.25], ["O", "8f", 0.2056, 0.4365, 0.2082], ["O", "8f", 0.2296, 0.3119, 0.7099]], "relaxed_in": "r²SCAN", "starting_structure": "a measured one from the Crystallography Open Database"}, "ground_state": {"method": "r²SCAN", "program": "our DFT code", "energy_above_hull_meV_per_atom": 0, "magnetic_order_without_4f_moments": "none"}, "run_times": {"this_property": ["Our DFT code, r²SCAN single point with Bader charges (16 atoms, 180 k-points): 11 s on 16 vCPUs (AMD EPYC)."]}}